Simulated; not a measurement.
{"what": "The passage of one Ta atom through monolayer 1T-TiS₂ with no defect.", "series": ["Metals through monolayer 1T-TiS₂ with no defect (the metal changes)", "Ta through openings in monolayer 1T-TiS₂ (the opening changes)", "Ta through sheets with no defect (the sheet changes)"], "method": "Plane-wave PAW DFT in our DFT code, with a smooth cutoff about 360 eV, Gaussian smearing of 0.05 eV, a dipole correction and a search for lower electronic states at each minimum and top. Structures, and every value that names no other method, are from r²SCAN+rVV10 on a shifted 2×2 k-mesh, at its own lattice constant. The values of HSE06+rVV10, rev-vdW-DF2, RPBE are single points at those structures, and not their own minima or saddles. HSE06's rVV10 has our DFT code's own fitted damping. RPBE has no dispersion. Each value under energies includes the change that r²SCAN+rVV10 gave on a shifted 4×4 k-mesh. The periodic cell is neutral, with one guest, and the sheet free-standing, with no substrate, metal film or field. Energies are static, with no zero-point or thermal terms, and with collinear spin and no spin–orbit coupling.", "search": "The learned potential PET-MAD-S 1.6 proposed the structures: it dropped the atom on up to ten spots of each face (or of one, where they're alike) and put it at 16 random places in the sheet, all within 2.3 Å of the cell's middle, and relaxed 3 ways through, of which 2 had their minima relaxed in DFT. The minima and tops given here were then relaxed in r²SCAN+rVV10, with every atom free and the cell fixed, the tops by a climbing elastic band. The atom was also dropped on any of the usual sites that those lacked in r²SCAN+rVV10 itself. The path is the lowest over all those hops, which may be joined through copies by symmetry. Hops that looked far lower than the highest weren't climbed. No path was tried on which the atom stays behind in place of one of the sheet's, so a lower route may exist.", "lab_check": "The barriers are unchecked, as we found no measured one for a metal's passage through a known opening. Against related measurements, mostly on supported sheets or bulk crystals, r²SCAN+rVV10 missed two of our marks. Taking a top under the free atom's energy plus 0.3 eV as passable, it gave 4 of 5 reported outcomes (3 of them inferred with DFT's help), but not the only one that was blocked, Au at bilayer silica. For K on graphene it gave a binding 46% (0.46 eV) stronger, and a height just over 7% lower, than those on graphite, against marks of 25% and 7%. It met our marks on 6 bond lengths in graphene's holes (1.2% off on average; 4 are EXAFS fits of N-doped carbon powders) and on adatoms' sites and magnetism (5 of 6 right, but not Co's site).", "known_errors": "The search can miss a lower path or minimum. A second one, with other random starts and twice the effort, moved 5 of 58 random cases' barriers by over 0.1 eV: one down by 0.4 eV (53%), and four up by 8 to 14%. Another learned potential led DFT to a barrier over 0.1 eV lower in 2 of 27 (by 4 to 5%), and to such a deeper minimum in 1 of 28 (by 7% of its binding). Cells about twice as large moved 10 barriers by 0.05 eV on average (1.5% of their mean, but 45% of the smallest), and their binding energies by up to 7%, though the cases that depend most on the k-mesh weren't among them. In 4 cases VASP, on the same structures, differed by up to 0.02 eV in the barrier (at most 8%) and up to 0.13 eV in the binding energy (29% of that one).", "definitions": "A minimum counts if the guest has pulled none of the sheet's atoms from its place, or else only where no other was found. A landing is the lowest such one that an atom dropped from that side relaxed into, which can lie within the sheet, or at which the proposed paths stopped at over 1.9 Å from the middle on that side, if the way from there has the same top. A barrier is the path's top over that landing, so it leaves out the energy to get away again afterwards. The binding energy is the free atom's and the empty sheet's, less that of the deepest minimum that counts, which needn't lie on the path. A height is over the sheet's middle plane, as that lies about the atom. The solid metal is bcc Ta.", "empty_sheet": {"cell": "Ti16S32", "unstrained_lattice_constant_A": 3.411, "faces_are_alike": true, "widest_straight_channel_radius_to_the_nuclei_A": 1.14, "cell_moment_muB": {"r²SCAN+rVV10": 0.0, "HSE06+rVV10": 0.0, "rev-vdW-DF2": 0.0, "RPBE": 0.0}, "work_function_of_the_upper_face_eV": 5.98}, "free_atom_moment_muB": {"r²SCAN+rVV10": 3.0, "HSE06+rVV10": 3.0, "rev-vdW-DF2": 3.0, "RPBE": 3.0}, "outcome": "A trap lies on the path, out of which the atom has to climb about 1.2 eV in r²SCAN+rVV10, more than the barrier from above.", "energies": {"barrier_from_above_eV": {"r²SCAN+rVV10": 0.79, "HSE06+rVV10": 0.47, "rev-vdW-DF2": 0.77, "RPBE": 0.74}, "binding_energy_eV": {"r²SCAN+rVV10": 7.53, "HSE06+rVV10": 7.23, "rev-vdW-DF2": 7.63, "RPBE": 6.93}, "top_over_the_free_atom_eV": {"r²SCAN+rVV10": -5.72, "HSE06+rVV10": -5.66, "rev-vdW-DF2": -5.96, "RPBE": -5.21}, "top_over_the_deepest_minimum_eV": {"r²SCAN+rVV10": 1.81, "HSE06+rVV10": 1.57, "rev-vdW-DF2": 1.66, "RPBE": 1.72}, "deepest_minimum_over_the_solid_metal_eV": {"r²SCAN+rVV10": 0.78}, "top_over_the_solid_metal_eV": {"r²SCAN+rVV10": 2.59}}, "agreement": {"barrier_from_above": "The 4 functionals span 0.32 eV (41% of r²SCAN+rVV10's value), and agree on the sign.", "binding_energy": "The 4 functionals span 0.70 eV (9% of r²SCAN+rVV10's value), and agree on the sign.", "top_over_the_free_atom": "The 4 functionals span 0.75 eV (13% of r²SCAN+rVV10's value), and agree on the sign."}, "landing_from_above": {"height_A": 2.23, "nearest_neighbours_A": {"S": [2.27, 2.27, 2.27], "Ti": [2.91, 2.92, 3.2]}, "guest_hirshfeld_moment_muB": 0.47, "guest_bader_charge_e": 1.41, "largest_move_of_a_sheet_atom_A": 0.27, "cell_moment_muB": {"r²SCAN+rVV10": 0.0, "HSE06+rVV10": 0.0, "rev-vdW-DF2": 0.0, "RPBE": 0.0}, "about_the_moments": "On the finer k-mesh r²SCAN+rVV10 gives the cell 0.44 μB, so these moments, and the splitting of any levels, come partly from the coarser one.", "work_function_of_the_upper_face_eV": 5.15}, "deepest_minimum": {"height_A": 1.22, "nearest_neighbours_A": {"S": [2.29, 2.29, 2.36, 2.41], "Ti": [2.68, 3.12, 3.12]}, "guest_hirshfeld_moment_muB": 0.09, "guest_bader_charge_e": 1.71, "sheet_bonds_opened": ["S–Ti from 2.45 to 4.09 Å", "S–Ti from 2.39 to 4.09 Å"], "largest_move_of_a_sheet_atom_A": 1.31, "cell_moment_muB": {"r²SCAN+rVV10": 3.0, "HSE06+rVV10": 3.0, "rev-vdW-DF2": 2.27, "RPBE": 2.74}, "work_function_of_the_upper_face_eV": 5.52}, "top_of_the_path": {"height_A": 0.79, "nearest_neighbours_A": {"S": [2.27, 2.44, 2.44, 2.57, 2.65], "Ti": [2.7, 2.73, 3.12, 3.12]}, "guest_hirshfeld_moment_muB": 0.02, "guest_bader_charge_e": 1.56, "sheet_bonds_opened": ["S–Ti from 2.42 to 4.14 Å", "S–Ti from 2.45 to 3.18 Å", "S–Ti from 2.45 to 3.96 Å"], "largest_move_of_a_sheet_atom_A": 1.26, "cell_moment_muB": {"r²SCAN+rVV10": 1.0, "HSE06+rVV10": 1.0, "rev-vdW-DF2": 0.92, "RPBE": 0.98}, "work_function_of_the_upper_face_eV": 5.66, "energy_of_bending_the_sheet_alone_eV": 5.21}, "lower_minimum_with_an_atom_of_the_sheet_out_of_its_place": {"under_the_deepest_that_counts_eV": 0.24, "height_A": 0.16, "from_the_axis_A": 1.77, "nearest_neighbours_A": {"S": [2.31, 2.31, 2.31, 2.48, 2.79, 2.8], "Ti": [2.92, 3.22, 3.22]}, "sheet_bonds_opened": ["S–Ti from 2.45 to 4.64 Å", "S–Ti from 2.42 to 4.64 Å", "S–Ti from 2.45 to 4.07 Å"], "sheet_bonds_made": ["S–Ti from 4.17 to 2.22 Å"]}, "path": {"about": "From above to below, in r²SCAN+rVV10, without the finer mesh. Energies count from the landing from above, and the images' include the smearing's entropy.", "steps": [{"minimum_eV": 0.0, "height_A": 2.23, "nearest_neighbours_A": {"S": [2.27, 2.27, 2.27], "Ti": [2.91, 2.92, 3.2]}}, {"hop": "a copy of another by symmetry", "top_eV": 0.34, "images_height_A": [2.23, 2.2, 1.73, 1.28, 1.26], "images_eV": [0.0, 0.1, 0.34, -0.33, -0.38], "images_cell_moment_muB": [0.0, 2.9, 1.0, 1.0, 0.9]}, {"minimum_eV": -0.38, "height_A": 1.26, "nearest_neighbours_A": {"S": [2.26, 2.26, 2.31, 2.4], "Ti": [2.77, 2.95, 2.96]}}, {"hop": "a copy of another by symmetry", "top_eV": 0.85, "images_height_A": [1.26, 1.24, 1.23, 1.14, 0.79, 0.59, 0.31], "images_eV": [-0.38, -0.39, -0.32, 0.07, 0.84, 0.61, 0.47], "images_cell_moment_muB": [0.9, 0.0, 1.0, 1.0, 1.0, 1.0, 1.0]}, {"minimum_eV": 0.47, "height_A": 0.31, "nearest_neighbours_A": {"S": [2.27, 2.44, 2.45, 2.49, 2.66, 2.94], "Ti": [2.69, 2.7, 3.07, 3.19]}}, {"hop": "climbed", "top_eV": 0.56, "images_height_A": [0.31, 0.18, 0.0, -0.18, -0.31], "images_eV": [0.47, 0.51, 0.55, 0.52, 0.47], "images_cell_moment_muB": [1.0, 1.0, 1.0, 1.0, 1.0]}, {"minimum_eV": 0.47, "height_A": -0.31, "nearest_neighbours_A": {"S": [2.27, 2.44, 2.45, 2.49, 2.66, 2.94], "Ti": [2.69, 2.7, 3.07, 3.19]}}, {"hop": "climbed", "top_eV": 0.85, "images_height_A": [-0.31, -0.59, -0.79, -1.14, -1.23, -1.24, -1.26], "images_eV": [0.47, 0.61, 0.84, 0.07, -0.32, -0.39, -0.38], "images_cell_moment_muB": [1.0, 1.0, 1.0, 1.0, 1.0, 0.0, 0.9]}, {"minimum_eV": -0.38, "height_A": -1.26, "nearest_neighbours_A": {"S": [2.26, 2.26, 2.31, 2.4], "Ti": [2.77, 2.95, 2.96]}}, {"hop": "climbed", "top_eV": 0.34, "images_height_A": [-1.26, -1.28, -1.73, -2.2, -2.23], "images_eV": [-0.38, -0.33, 0.34, 0.1, 0.0], "images_cell_moment_muB": [0.9, 1.0, 1.0, 2.9, 0.0]}, {"minimum_eV": 0.0, "height_A": -2.23, "nearest_neighbours_A": {"S": [2.27, 2.27, 2.27], "Ti": [2.91, 2.92, 3.2]}}], "higher_paths_tops_eV": [0.88, 1.3]}, "structures": {"about": "Cartesian positions in Å, from r²SCAN+rVV10, of the guest and of 24 of the sheet's atoms about its way.", "cell": [[13.645, 0.0, 0.0], [-6.822, 11.817, 0.0], [0.0, 0.0, 17.0]], "empty": ["Ti -0.84 1.50 0.00", "S 0.86 0.50 1.41", "S -0.86 -0.50 -1.41", "S -0.86 3.44 1.41", "S -2.55 2.47 -1.41", "Ti 0.84 -1.50 0.00", "S 2.55 -2.47 1.41", "S 0.86 -3.44 -1.41", "Ti 2.54 1.45 0.00", "S 4.26 0.49 1.41", "S 2.56 -0.49 -1.41", "Ti 0.87 4.46 0.00", "S 2.56 3.45 1.41", "S 0.85 2.45 -1.41", "Ti 4.28 -1.45 0.00", "S 4.27 2.47 -1.41", "S -4.27 -2.47 1.41", "Ti -4.28 1.45 0.00", "S -2.56 0.49 1.41", "S -4.26 -0.49 -1.41", "Ti -0.87 -4.46 0.00", "Ti -2.54 -1.45 0.00", "S -0.85 -2.45 1.41", "S -2.56 -3.45 -1.41"], "landing_from_above": ["Ta -0.90 -0.46 2.28", "Ti -0.84 1.44 0.07", "S 1.00 0.52 1.53", "S -0.87 -0.48 -1.38", "S -0.87 3.46 1.44", "S -2.55 2.45 -1.40", "Ti 0.95 -1.53 -0.11", "S 2.55 -2.46 1.39", "S 0.85 -3.45 -1.42", "Ti 2.61 1.56 -0.04", "S 4.29 0.49 1.39", "S 2.56 -0.48 -1.42", "Ti 0.84 4.44 -0.02", "S 2.57 3.46 1.42", "S 0.84 2.46 -1.38", "Ti 4.31 -1.48 -0.01", "S 4.26 2.48 -1.45", "S -4.28 -2.45 1.44", "Ti -4.34 1.52 -0.08", "S -2.76 0.61 1.55", "S -4.25 -0.50 -1.40", "Ti -0.90 -4.52 -0.04", "Ti -2.52 -1.46 0.07", "S -0.80 -2.60 1.53", "S -2.56 -3.43 -1.38"], "deepest_minimum": ["Ta 0.16 -1.08 1.12", "Ti -0.83 1.71 0.15", "S 0.95 0.95 1.84", "S -0.66 -0.61 -1.04", "S -0.84 3.60 1.50", "S -2.55 2.42 -1.29", "Ti 1.42 -1.80 -1.14", "S 2.25 -2.28 1.02", "S 0.74 -3.87 -1.76", "Ti 2.65 1.63 -0.01", "S 4.24 0.47 1.38", "S 2.87 -0.18 -1.77", "Ti 0.83 4.54 -0.04", "S 2.55 3.53 1.41", "S 0.83 2.45 -1.35", "Ti 4.39 -1.34 -0.15", "S 4.35 2.51 -1.37", "S -4.39 -2.54 1.50", "Ti -4.19 1.43 0.19", "S -2.43 0.42 1.54", "S -4.22 -0.47 -1.29", "Ti -0.94 -4.59 -0.01", "Ti -2.75 -1.61 0.15", "S -1.21 -2.78 1.84", "S -2.56 -3.42 -1.35"], "top_of_the_path": ["Ta -0.13 0.02 0.98", "Ti -1.48 2.17 0.09", "S 1.46 0.56 2.51", "S -0.77 -0.52 -1.45", "S -1.09 3.76 1.66", "S -2.81 2.64 -1.67", "Ti 1.09 -1.80 -0.64", "S 2.53 -2.50 1.13", "S 0.82 -3.75 -1.79", "Ti 2.66 1.38 0.57", "S 4.50 0.27 1.56", "S 2.73 -0.35 -1.40", "Ti 0.84 4.49 0.37", "S 2.62 3.53 1.70", "S 0.69 2.01 -0.56", "Ti 4.32 -1.53 -0.12", "S 4.13 2.41 -1.15", "S -4.19 -2.43 1.32", "Ti -4.49 1.54 -0.26", "S -2.50 0.48 1.36", "S -4.25 -0.48 -1.54", "Ti -0.82 -4.44 -0.15", "Ti -2.56 -1.51 -0.23", "S -0.64 -2.36 1.16", "S -2.60 -3.52 -1.51"]}, "run_times": ["relaxation with r²SCAN+rVV10 in our DFT code (3 atoms): 6 s on 8 vCPUs (AMD EPYC).", "starting structures, relaxed by the learned potential PET-MAD-S 1.6 (48 atoms): 31 s on 4 vCPUs (AMD EPYC).", "r²SCAN+rVV10 relaxations in our DFT code, with searches for lower electronic states, 18 runs (48 to 49 atoms): 81 to 639 s each on 16 vCPUs (AMD EPYC, Intel Xeon, Intel Xeon 6975P-C).", "a search for resting places and paths, by the learned potential PET-MAD-S 1.6 (49 atoms): 899 s on 8 vCPUs (AMD EPYC).", "r²SCAN+rVV10 climbing elastic band in our DFT code, with a search for lower electronic states at its top, 16 runs (49 atoms): 1,007 to 7,825 s each on 16 vCPUs (AMD EPYC, AMD EPYC 9755, Intel Xeon).", "single points in our DFT code, with searches for lower electronic states, by r²SCAN+rVV10, rev-vdW-DF2, RPBE, 5 runs (1 to 49 atoms): 34 to 1,128 s each on 16 vCPUs (AMD EPYC, Intel Xeon).", "HSE06+rVV10 single point in our DFT code, started from r²SCAN+rVV10's, with searches for lower electronic states, 3 runs (49 atoms): 2,056 to 5,294 s each on 16 vCPUs (Intel Xeon).", "single points in our DFT code, with searches for lower electronic states, by r²SCAN+rVV10 (48 atoms): 309 s on 16 vCPUs (Intel Xeon).", "HSE06+rVV10 single point in our DFT code, started from r²SCAN+rVV10's, with searches for lower electronic states, 2 runs (1 to 48 atoms): 14 to 27 s each on one H200.", "r²SCAN+rVV10 relaxation of the solid metal in our DFT code (1 atoms): 15 s on 8 vCPUs (AMD EPYC)."]}